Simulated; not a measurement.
{"formula": "Sr3La4Se8", "space_group": "C2/m", "property": "Bader charges", "method": {"name": "r²SCAN+rVV10, with Bader's analysis of the density", "program": "our DFT code", "known_error": "In our tests on over 100 crystals, our DFT code's and VASP's mean charges of an element differed by 0.01 e in the median, and by about 0.3 e at most, in perchlorates, where our DFT code's match a calculation with all the electrons."}, "notes": ["Sites are numbered by element in the order of the structure's list, and are given only where an element's atoms differ by 0.05 e or more.", "A Bader charge is not an oxidation state: in a salt it's usually smaller, and in an alloy it also counts how the atoms share the space.", "Our own script averages the atoms' charges, and gives any maximum of the density on a bond between two like atoms of a non-metal or metalloid to those atoms.", "Electrons between the atoms, as in an electride, count as an atom's unless the density has a maximum there."], "structure": {"cell": {"a": 12.24, "b": 12.26, "c": 8.661, "beta": 134.78}, "sites": [["Sr", "2a", 0, 0, 0], ["Sr", "4e", 0.25, 0.25, 0], ["La", "2b", 0, 0.5, 0], ["La", "2d", 0, 0.5, 0.5], ["La", "4f", 0.25, 0.25, 0.5], ["Se", "4g", 0, 0.2512, 0], ["Se", "4h", 0, 0.2531, 0.5], ["Se", "4i", 0.2536, 0, 0.5041], ["Se", "4i", 0.2596, 0, 0.0115]], "relaxed_in": "r²SCAN+rVV10", "starting_structure": "a calculated one from the Alexandria database"}, "values": {"mean_charges_e": {"Sr": 1.46, "La": 1.72, "Se": -1.41}, "charges_of_unlike_sites_e": {"La1": 1.73, "La2": 1.76, "La3": 1.7, "Se1": -1.48, "Se2": -1.38, "Se3": -1.38, "Se4": -1.39}, "mean_basin_volumes_Å3": {"Sr": 19.1, "La": 23.2, "Se": 38.6}}, "ground_state": {"method": "r²SCAN+rVV10", "program": "our DFT code", "energy_above_hull_meV_per_atom": 69, "magnetic_order": "none"}, "run_times": {"this_property": ["Our DFT code, r²SCAN+rVV10 single point with Bader charges (15 atoms, 192 k-points): 32 s on 16 vCPUs (AMD EPYC)."]}}